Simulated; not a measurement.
{"formula": "LuSCl", "space_group": "Pmmn", "property": "orbital make-up of the electronic states", "method": {"name": "r²SCAN+rVV10, with Löwdin's projections of the states", "program": "our DFT code", "known_error": "In our tests on 61 crystals, our DFT code and VASP agreed within 0.05 eV on a centre and 1 point on a share nine times in ten, but another choice of orbitals often changes a share by 10 to 60% of itself, and typically moves a centre by 0.1 eV, or by 0.3 for an early metal's d and 0.7 for a metal's p."}, "notes": ["Our DFT code projects the states on free atoms' orbitals, made orthogonal by Löwdin's method, and our own script averages over energy, so counts and shares are approximate.", "A shell's centre is the mean energy of the middle 80% of its filled states, over all its element's atoms, and its marks are the means around their 10% and 90% points. Its count includes its share of the bonds, so a formally empty shell has one too.", "Energies are from the valence-band top, and states are counted down to −12 eV, or −17 for Lu 5d, S 3p and Cl 3p. A shell may have gaps between its marks, so its centre is a mean and needn't be a level. Weight in a distant band can pull a mark far out, and the centre too.", "The shares of the highest filled and the lowest empty state are means over any states that are degenerate with them. Those within 0.3 eV can differ, since a flatter band nearby can outweigh that state.", "The rest of the states lies in shells that aren't named, such as most elements' outer s, or in no orbital, as between the atoms. Most metals' empty p shells aren't projected on, so their neighbours' counts and shares take in part of that weight.", "The d shell of Lu is wide enough to take in part of the neighbours' states, so its weight in the filled states can be too high.", "r²SCAN puts Lu's filled 4f levels too high, so their centre is too shallow, and their share of the highest filled states can be too high.", "These states are calculated without spin–orbit coupling, which would split Lu 4f.", "The remaining notes are on the crystal's structure and ground state.", "The gap in r²SCAN+rVV10 is typically 20 to 30% too narrow, by our tests."], "caution": "The crystal's structure or ground state is in some doubt; see the notes after the results.", "structure": {"origin_choice": 2, "cell": {"a": 3.858, "b": 5.252, "c": 7.427}, "sites": [["Lu", "2a", 0.25, 0.25, 0.1488], ["S", "2b", 0.25, 0.75, 0.1018], ["Cl", "2b", 0.25, 0.75, 0.6171]], "relaxed_in": "r²SCAN+rVV10", "starting_structure": "a calculated one, made by putting other elements into a structure from the Materials Project or the Crystallography Open Database and relaxing it with the learned potential PET-OMat"}, "values": {"filled_shells": {"Lu 5d": {"electrons_per_atom": 1.8, "centre_eV": null, "lower_mark_eV": null, "upper_mark_eV": -1.1}, "Lu 4f": {"electrons_per_atom": 14.0, "centre_eV": -3.57, "lower_mark_eV": -3.7, "upper_mark_eV": -3.4}, "S 3p": {"electrons_per_atom": 4.7, "centre_eV": -1.68, "lower_mark_eV": -3.4, "upper_mark_eV": -0.6}, "Cl 3p": {"electrons_per_atom": 5.4, "centre_eV": -2.67, "lower_mark_eV": -3.8, "upper_mark_eV": -1.4}}, "shares_within_0.3_eV_of_the_valence_band_top_percent": {"S 3p": 82, "Cl 3p": 8, "Lu 5d": 6, "Lu 4f": 3, "the rest": 2}, "shares_within_0.3_eV_of_the_conduction_band_bottom_percent": {"Lu 5d": 78, "S 3p": 8, "Cl 3p": 5, "the rest": 9}, "shares_of_the_highest_filled_state_percent": {"S 3p": 81, "Cl 3p": 10, "Lu 5d": 6, "Lu 4f": 3, "the rest": 1}, "shares_of_the_lowest_empty_state_percent": {"Lu 5d": 73, "S 3p": 7, "Cl 3p": 3, "the rest": 17}}, "ground_state": {"method": "r²SCAN+rVV10", "program": "our DFT code", "energy_above_hull_meV_per_atom": 0, "magnetic_order": "none"}, "notes_on_the_results": {"notes": ["Part of Lu 5d lies far down, among the s bands, which pull its lower mark down to −12.5 eV, and can pull its centre too, which comes out at −3.88 eV, so neither is given as a value.", "The remaining notes are on the crystal's structure and ground state.", "Learned potentials relaxed some other structures of this formula and put them higher, and DFT didn't calculate them, so one may still be lower."]}, "run_times": {"this_property": ["Our DFT code, r²SCAN+rVV10 single point with density of states (6 atoms, 140 k-points, 1,232-point k-mesh for the density of states): 18 s on 16 vCPUs (Intel Xeon)."]}}